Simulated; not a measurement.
{"step": "CH3N(C)CH2CHCH2* + O* → CH3N(C)CH2CCH2* + OH*", "face": "Ni(111)", "about": "Part of a network of reactions for the thermal atomic layer deposition of Ni on itself. The slab was cut from the crystal at rev-vdW-DF2's lattice (a = 3.497 Å), and is 6.1 Å thick, with its lowest 50% of atoms held. It's a magnet in rev-vdW-DF2, with up to 0.7 μB on an atom, and the learned potentials that proposed its structures take no spin. In rev-vdW-DF2's tests of this slab with Cl, CO and an adatom, a finer k-mesh than the energies' moved an energy of adsorption by up to 0.01 eV (0.8%), a wider cell (where the site was the same) by 0.007 eV (0.4%), and more held layers by 0.01 eV (0.6%), where the percentages are of those energies' mean size. r²SCAN+rVV10 makes the clean slab a stronger magnet than rev-vdW-DF2 does (0.81 μB an atom against 0.65), and can stand apart on it: counted from CH₄ and H₂, it puts a C atom 0.48 eV higher, against at most 0.13 on the pure metals without spin.", "method": "Plane-wave PAW DFT in our DFT code. rev-vdW-DF2 made the structures and vibrations, from starts that learned potentials proposed, and r²SCAN+rVV10, optB88-vdW and RPBE are single points on those structures. optB88-vdW is close kin to rev-vdW-DF2, so their agreement shows little, and RPBE has no dispersion, so it binds large fragments too weakly. A star marks what is adsorbed. Each fragment is alone in its cell on a clean face, where a film that grows is crowded and rough. Energies are electronic, with no zero-point energy unless they say so. The slab is Ni64, with its lowest 32 atoms held, in a cell of 0.85 nm² by 22.5 Å, with a dipole correction. Its k-mesh is 2×2 shifted for structures and 3×3 shifted for energies, which are extrapolated from a Gaussian smearing of 0.2 eV. Each energy had a search for lower electronic states. rev-vdW-DF2's also tested for a magnet, and the other methods have spin only where it found one. Wavenumbers are with the slab held still, so by the reduced mass the stretch of a bond to one of its atoms is too low, by up to about half where that atom is much the lighter. Reactants and products are each at their lowest found, and apart, from runs that aren't among those timed here. Atoms count as bonded within 1.22 times the sum of their covalent radii plus 0.1 Å, and hollows of different stacking aren't told apart.", "search": "The learned potential PET-MAD began 18 scans and 40 guesses with the bonds half made, and refined the lowest, which it also tried at 24 other places. Another learned potential climbed from 32 copies of the lowest tops. DFT tried 3 of the lowest paths, and a lower one may exist. Moves between sites and conformers are taken to be faster than the step. One calculator jumped between all these structures, which is the likely cause of any warning on its trajectory's energy.", "known_errors": ["Against 15 barriers of small molecules on Ru, Rh, Ir and NiAl, derived from measurements (three are those of functionals that match molecular beams, one of them RPBE), the mean absolute error was 0.41 eV (46% of the mean size) in rev-vdW-DF2, 0.50 (55%) in r²SCAN+rVV10, 0.35 (39%) in optB88-vdW and 0.16 (18%) in RPBE. On average rev-vdW-DF2 put the 7 from the gas 0.56 eV (77%) too low, the 5 splittings on the surface 0.29 eV (31%) too low and the 3 recombinations 0.28 eV (22%) too high. In rev-vdW-DF2, 29 differences between them of over 0.2 eV (0.87 on average) were 58% off, and 86% had the right sign. So rev-vdW-DF2 missed our pass mark (0.2 eV and 25%, with differences under 50% off and 85% right in sign). RPBE met it. Trends between faces are barely tested. No measured case had a halogen, a precursor or a large ligand, or was on Mo or a silicide.", "A random 162 steps were searched again on PET-MAD alone, about three times as hard and from another seed. In rev-vdW-DF2 its top was over 0.1 eV lower (about 14% of a typical barrier) in 24, and that much higher in 11. Only 10 of the lower ones were converged saddles that lead to the products, and those were at most 0.5 eV lower.", "As a test of the program alone, VASP made r²SCAN+rVV10 single points on the same structures for 1099 steps of smaller fragments without spin. Its barriers differed from our DFT code's by a mean 0.004 eV (0.6% of their mean size), and by at most 0.03."], "outcome": "The top is a saddle that was converged on DFT's forces, with a negative curvature along its mode. DFT relaxations from its two sides gave the structures before and after it. Those could stop at 0.05 eV/Å, so either may be a shelf and no true minimum.", "top_above_the_reactants_eV": {"rev-vdW-DF2": 1.36, "r²SCAN+rVV10": 1.26, "optB88-vdW": 1.43, "RPBE": 1.44, "range": "0.18 eV, 13% of their mean size (0.17 eV without RPBE)"}, "reaction_energy_eV": {"rev-vdW-DF2": 0.32, "r²SCAN+rVV10": 0.14, "optB88-vdW": 0.39, "RPBE": 0.42, "range": "0.28 eV, 88% of their mean size (0.25 eV without RPBE)", "signs": "agree"}, "rates": {"about": "By transition-state theory, at kT/h over the highest in free energy of the top and the two sides, with no tunnelling, diffusion or count of equivalent paths. Where two fragments meet, a constant is per site, and is to be multiplied by both coverages. The adsorbate's atoms vibrate harmonically on a rigid slab, with imaginary modes and those under 50 cm⁻¹ raised to that, which understates the entropy of what is loosely bound.", "°C": [200, 300, 400], "forward": {"rev-vdW-DF2_zero_point_change_to_the_top_eV": -0.18, "rev-vdW-DF2_prefactor_over_the_top_at_300_°C_per_s": "1.1e+13", "log10_rate_constant_per_s": {"rev-vdW-DF2": [0.4, 2.7, 4.3], "r²SCAN+rVV10": [1.5, 3.6, 5.0], "optB88-vdW": [-0.3, 2.1, 3.8], "RPBE": [-0.5, 2.0, 3.7], "range": [2.0, 1.6, 1.3], "range_without_RPBE": [1.8, 1.5, 1.2]}}, "backward": {"rev-vdW-DF2_zero_point_change_to_the_top_eV": -0.11, "rev-vdW-DF2_prefactor_over_the_top_at_300_°C_per_s": "5.7e+12", "log10_rate_constant_per_s": {"rev-vdW-DF2": [2.8, 4.6, 5.8], "r²SCAN+rVV10": [2.0, 3.9, 5.2], "optB88-vdW": [2.8, 4.5, 5.8], "RPBE": [3.0, 4.7, 5.9], "range": [1.0, 0.8, 0.7], "range_without_RPBE": [0.8, 0.7, 0.6]}}}, "in_rev-vdW-DF2": {"apart": {"CH3N(C)CH2CHCH2*": "C to 3 Ni; C to 1 Ni; C to 2 Ni", "O*": "O to 3 Ni", "CH3N(C)CH2CCH2*": "C to 3 Ni; C to 2 Ni (×2); H to 1 Ni", "OH*": "O to 3 Ni"}, "along_the_path": {"before": {"eV_against_the_top_on_the_structures_mesh": -1.28, "parting_C10–H11_Å": 1.1, "forming_H11–O15_Å": 2.58, "bonded": "C to 3 Ni; C to 1 Ni (×2); O to 3 Ni"}, "top": {"eV_against_the_top_on_the_structures_mesh": 0.0, "parting_C10–H11_Å": 1.45, "forming_H11–O15_Å": 1.25, "bonded": "C to 3 Ni; C to 2 Ni (×2); H to 1 Ni; O to 3 Ni"}, "after": {"eV_against_the_top_on_the_structures_mesh": -0.64, "parting_C10–H11_Å": 2.54, "forming_H11–O15_Å": 0.98, "bonded": "C to 3 Ni; C to 2 Ni (×2); H to 1 Ni; O to 2 Ni"}}, "at_the_top": {"bonds_to_the_slab_Å": {"C1–Ni(s)": [1.84, 1.85, 1.9], "C10–Ni(s)": [2.03, 2.12], "H11–Ni(s)": [1.78], "C12–Ni(s)": [2.04, 2.3], "O15–Ni(s)": [1.87, 1.89, 2.17]}, "own_bonds_Å": {"C1–N2": 1.34, "N2–C3": 1.46, "N2–C7": 1.47, "C7–C10": 1.52, "C10–C12": 1.43, "H11–O15": 1.25}, "bader_charge_e": -1.22, "bader_charges_e": {"C1": 0.11, "N2": -1.09, "C3": 0.34, "C7": 0.33, "C10": -0.33, "C12": -0.2, "O15": -0.95}, "work_function_eV": {"clean": 5.33, "with_it": 3.91}, "d_band_centre_of_the_bonded_atoms_when_clean_eV": -1.46, "moment_of_the_cell_μB": {"clean": 41.45, "with_it": 39.53}, "largest_move_of_a_slab_atom_Å": 0.2, "wavenumbers_cm-1": "1516i 60 118 128 137 194 222 234 258 302 349 365 393 415 454 461 514 652 702 865 890 921 952 1039 1069 1087 1114 1152 1196 1207 1256 1369 1379 1397 1422 1424 1429 1480 2558 2857 2913 2919 2980 2981 3041", "structure_Å": "C1 0.00 0.00 1.20; N2 -0.26 0.31 2.48; C3 0.30 -0.47 3.58; H4 0.60 -1.45 3.19; H5 -0.46 -0.60 4.36; H6 1.18 0.04 4.01; C7 -0.82 1.63 2.79; H8 -1.32 1.55 3.77; H9 0.01 2.36 2.90; C10 -1.83 2.13 1.77; H11 -2.94 1.19 1.72; C12 -2.39 3.44 1.89; H13 -3.52 3.52 1.85; H14 -2.00 4.17 2.61; O15 -3.91 0.49 1.37; Ni(s) -1.21 -0.89 0.04; Ni(s) 0.04 1.34 -0.06; Ni(s) 1.24 -0.85 0.12; Ni(s) -2.41 1.29 0.01; Ni(s) -1.25 3.43 0.20; Ni(s) -3.73 3.51 0.02; Ni(s) -5.00 1.31 0.09; Ni(s) -3.72 -0.90 0.10"}}, "run_times": ["a search for a fragment's poses with the learned potential PET-MAD (78 atoms): 699 s on 16 vCPUs (Intel Xeon).", "a search for a step's saddles with the learned potential PET-MAD (79 atoms): 1,925 s on 16 vCPUs (Intel Xeon).", "rev-vdW-DF2 search for a saddle and its ends in our DFT code, with the learned potential PET-MAD choosing the steps (79 atoms): 1,236 s on 16 vCPUs (AMD EPYC).", "rev-vdW-DF2 relaxation of a slab in our DFT code (64 atoms): 78 s on 16 vCPUs (AMD EPYC).", "rev-vdW-DF2 single point on a slab in our DFT code, with a search for lower electronic states, 3 runs (64 to 79 atoms): 145 to 302 s each on 16 vCPUs (AMD EPYC, Intel Xeon).", "r²SCAN+rVV10 single point on a slab in our DFT code, with a search for lower electronic states, 2 runs (64 to 79 atoms): 439 to 550 s each on 16 vCPUs (AMD EPYC, Intel Xeon).", "optB88-vdW single point on a slab in our DFT code, with a search for lower electronic states, 2 runs (64 to 79 atoms): 158 to 552 s each on 16 vCPUs (AMD EPYC, Intel Xeon).", "RPBE single point on a slab in our DFT code, with a search for lower electronic states, 2 runs (64 to 79 atoms): 218 to 316 s each on 16 vCPUs (Intel Xeon).", "searches for saddles and their ends with a learned potential, and not DFT (79 atoms): 16 s on one shared H100.", "rev-vdW-DF2 force constants of an adsorbate by finite differences in our DFT code, 3 runs (79 atoms): 859 to 1,842 s each on 16 vCPUs (AMD EPYC, Intel Xeon)."]}